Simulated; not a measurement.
{"formula": "C7H15NaO7Te", "space_group": "P2_1", "property": "spin–orbit splittings at the band edges", "method": {"name": "r²SCAN with spin–orbit coupling", "program": "dft", "known_error": "In our tests on 11 semiconductors with no atom heavier than tellurium, r²SCAN's split-off energies were typically 5% under the measured ones (in Carrier and Wei, arXiv:cond-mat/0403409), while its gaps are usually too narrow, and its spin splittings have had only one test against measurement (Sakano et al., arXiv:1205.3005)."}, "notes": ["The bands, and so the gap, were made self-consistent with spin–orbit coupling, with no atom moved.", "Coordinates of k are in the reciprocal axes of the conventional cell.", "The remaining notes are on the crystal's structure and ground state.", "The gap in r²SCAN+rVV10 is typically 20 to 30% too narrow, by our tests."], "values": {"r²SCAN_gap_without_the_coupling_eV": 3.63, "r²SCAN_gap_with_the_coupling_eV": 3.63, "valence_top_at": "zone-boundary point k = (0, 0.5, 0.5)", "conduction_bottom_at": "zone-boundary point k = (0.5, 0, 0)", "valence_spin_splitting_meV": 0, "conduction_spin_splitting_meV": 0, "conduction_spin_splitting_coefficient_α_eV_Å": "under 0.05"}, "structure": {"cell": {"a": 6.781, "b": 4.931, "c": 17.009, "beta": 94.86}, "sites": [["Na", "2a", 0.1574, -0.013, 0.0115], ["H", "2a", 0.0121, 0.6125, 0.4601], ["H", "2a", 0.027, 0.6559, 0.8608], ["H", "2a", 0.0722, 0.3077, 0.4109], ["H", "2a", 0.0621, 0.0704, 0.6426], ["H", "2a", 0.0907, 0.9029, 0.1793], ["H", "2a", 0.0906, 0.025, 0.835], ["H", "2a", 0.1228, 0.6797, 0.7054], ["H", "2a", 0.2652, 0.4818, 0.0661], ["H", "2a", 0.2945, 0.4872, 0.9767], ["H", "2a", 0.3177, 0.9589, 0.8607], ["H", "2a", 0.2944, 0.7523, 0.4012], ["H", "2a", 0.3023, 0.3205, 0.7799], ["H", "2a", 0.4755, 0.1111, 0.4767], ["H", "2a", 0.4742, 0.8215, 0.1074], ["H", "2a", 0.4725, 0.1412, 0.1062], ["C", "2a", 0.039, 0.9682, 0.5856], ["C", "2a", 0.2495, 0.5869, 0.6813], ["C", "2a", 0.3108, 0.6667, 0.6084], ["C", "2a", 0.3529, 0.3818, 0.7238], ["C", "2a", 0.4224, 0.8435, 0.3774], ["C", "2a", 0.4773, 0.5464, 0.5796], ["C", "2a", 0.4833, 0.7588, 0.3049], ["O", "2a", 0.0842, 0.6288, 0.2312], ["O", "2a", 0.1015, 0.0642, 0.1445], ["O", "2a", 0.1829, 0.9465, 0.8775], ["O", "2a", 0.1903, 0.487, 0.0138], ["O", "2a", 0.2187, 0.8578, 0.5613], ["O", "2a", 0.4334, 0.4885, 0.1489], ["O", "2a", 0.4909, 0.9804, 0.0737], ["Te", "2a", 0.3207, 0.4378, 0.245]], "relaxed_in": "r²SCAN+rVV10", "starting_structure": "a measured one from the Crystallography Open Database"}, "ground_state": {"method": "r²SCAN+rVV10", "program": "dft", "energy_above_hull_meV_per_atom": 161, "magnetic_order": "none"}, "notes_on_the_results": {"notes": ["Without the coupling, neither edge is a threefold level that lies clear of the other bands, so no split-off energy is given.", "Spins at the valence edge: the band's two branches lie within 1 meV of each other. At the zone-boundary point k = (0, 0.5, 0.5) the level is fourfold, or nearly, so no one linear coefficient describes it.", "Spins at the conduction edge: the band's two branches lie within 1 meV of each other. Near the zone-boundary point k = (0.5, 0, 0) they have no splitting that is linear in k, or one with a coefficient under 0.05 eV Å.", "The remaining notes are on the crystal's structure and ground state.", "Its volume ends 5% smaller than in the measured structure from which it began. The calculation leaves out thermal and zero-point expansion."]}, "run_times": {"this_property": ["r²SCAN single point, 2 runs (62 atoms): 10 s (18 k-points) and 38 s (80 k-points) on 16 vCPUs (AMD EPYC).", "r²SCAN single point with band energies, 3 runs (62 atoms, 18 k-points): from 27 s (bands at 22 k-points) to 40 s (bands at 51 k-points) on 16 vCPUs (AMD EPYC), summing to 96 s.", "r²SCAN+SOC single point with band energies (62 atoms, 18 k-points, with a search for the band edges over many further k-points): 3.0 min on 16 vCPUs (AMD EPYC).", "Together these used 87 vCPU-minutes."]}}